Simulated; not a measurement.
{"formula": "Zr9O2N4", "space_group": "P-3c1", "property": "band gap", "method": {"name": "HSE06, without phonons or spin–orbit coupling", "program": "dft", "known_error": "In our tests HSE06 closed several narrow gaps, of up to 0.3 eV, and an optical one of 0.75 eV. A zero can also be false where the real crystal has a lower symmetry."}, "notes": ["The calculation keeps the crystal's symmetry, so it could miss a gap that needs orbitals or charges to order, or atoms to pair."], "values": {"band_gap_eV": 0.0}, "structure": {"cell": {"a": 5.649, "c": 15.674}, "sites": [["Zr", "6f", 0.3325, 0, 0.25], ["Zr", "12g", 0.0076, 0.344, 0.5828], ["O", "4c", 0, 0, 0.1633], ["N", "4d", "1/3", "2/3", 0.1722], ["N", "4d", "1/3", "2/3", 0.4954]], "relaxed_in": "r²SCAN", "starting_structure": "a calculated one from the Alexandria database"}, "ground_state": {"method": "r²SCAN", "program": "dft", "energy_above_hull_meV_per_atom": 29, "band_gap_eV": 0.0, "magnetic_order": "none"}, "run_times": {"this_property": ["HSE06 single point with band energies (30 atoms, 50 k-points, bands at 9 k-points): 8.5 min on 16 vCPUs (AMD EPYC)."]}}